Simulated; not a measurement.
{"formula": "Sr2La2MgRuO8", "space_group": "P4/mmm", "property": "Bader charges", "method": {"name": "r²SCAN, with Bader's analysis of the density", "program": "our DFT code", "known_error": "In our tests on over 100 crystals, our DFT code's and VASP's mean charges of an element differed by 0.01 e in the median, and by about 0.3 e at most, in perchlorates, where our DFT code's match a calculation with all the electrons."}, "notes": ["Sites are numbered by element in the order of the structure's list, and are given only where an element's atoms differ by 0.05 e or more.", "A range is over the atoms of one site, which the magnetic order or its distortion makes unlike.", "A Bader charge is not an oxidation state: in a salt it's usually smaller, and in an alloy it also counts how the atoms share the space.", "Our own script averages the atoms' charges, and gives any maximum of the density on a bond between two like atoms of a non-metal or metalloid to those atoms.", "Electrons between the atoms, as in an electride, count as an atom's unless the density has a maximum there.", "The remaining notes are on the crystal's structure and ground state.", "Without a U, r²SCAN can turn an insulating oxide or halide with moments into a metal.", "r²SCAN can give a metal moments that are too large, or that the real one lacks, and can choose the wrong order."], "caution": "The crystal's structure or ground state is in some doubt; see the notes after the results.", "values": {"mean_charges_e": {"Sr": 1.58, "La": 2.1, "Mg": 1.73, "Ru": 1.81, "O": -1.36}, "charges_of_unlike_sites_e": {"Ru": {"from": 1.78, "to": 1.84}, "O1": -1.16, "O2": -1.5, "O3": -1.49, "O4": -1.32}, "mean_basin_volumes_Å3": {"Sr": 15.8, "La": 18.6, "Mg": 4.0, "Ru": 10.2, "O": 13.3}}, "structure": {"cell": {"a": 3.87, "c": 12.663}, "sites": [["Sr", "2g", 0, 0, 0.3553], ["La", "2h", 0.5, 0.5, 0.137], ["Mg", "1a", 0, 0, 0], ["Ru", "1d", 0.5, 0.5, 0.5], ["O", "2e", 0, 0.5, 0.5], ["O", "2f", 0, 0.5, 0], ["O", "2g", 0, 0, 0.1704], ["O", "2h", 0.5, 0.5, 0.3353]], "relaxed_in": "r²SCAN", "starting_structure": "a calculated one from the Alexandria database"}, "ground_state": {"method": "r²SCAN", "program": "our DFT code", "energy_above_hull_meV_per_atom": 57, "magnetic_order": "ferrimagnetic", "kind_of_order_is_decided_in_this_method": false}, "notes_on_the_results": {"notes": ["The remaining notes are on the crystal's structure and ground state.", "The magnetic order is undecided, since the lowest states are too close to rank with confidence.", "In its magnetic order, a distortion strains the crystal by up to 0.2% and shifts atoms by up to 0.02 Å, which is averaged out in the structure that is given.", "The ground state leaves out spin–orbit coupling, which is strong on Ru, and can change or remove the moments, and with them the order and any gap."]}, "run_times": {"this_property": ["Our DFT code, r²SCAN single point with Bader charges (56 atoms, 128 k-points, spin-polarised): 10 min on 16 vCPUs (Intel Xeon)."]}}